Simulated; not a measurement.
{"formula": "BiMg2ZrO6", "space_group": "R3", "property": "orbital make-up of the electronic states", "method": {"name": "r²SCAN, with Löwdin's projections of the states", "program": "our DFT code", "known_error": "In our tests on 61 crystals, our DFT code and VASP agreed within 0.05 eV on a centre and 1 point on a share nine times in ten, but another choice of orbitals often changes a share by 10 to 60% of itself, and typically moves a centre by 0.1 eV, or by 0.3 for an early metal's d and 0.7 for a metal's p."}, "notes": ["Our DFT code projects the states on free atoms' orbitals, made orthogonal by Löwdin's method, and our own script averages over energy, so counts and shares are approximate.", "A shell's centre is the mean energy of the middle 80% of its filled states, over all its element's atoms, and its marks are the means around their 10% and 90% points. Its count includes its share of the bonds, so a formally empty shell has one too.", "What a shell has below the lowest energy that is counted, as in the 2s bands of N, O and F, is left out, so its count can be short.", "Energies are from the valence-band top, and states are counted down to −12 eV, or −17 for Bi 6s. A shell may have gaps between its marks, so its centre is a mean and needn't be a level. Weight in a distant band can pull a mark far out, and the centre too.", "The shares of the highest filled and the lowest empty state are means over any states that are degenerate with them. Those within 0.3 eV can differ, since a flatter band nearby can outweigh that state.", "The rest of the states lies in shells that aren't named, such as most elements' outer s, or in no orbital, as between the atoms. Most metals' empty p shells aren't projected on, so their neighbours' counts and shares take in part of that weight.", "These states are calculated without spin–orbit coupling, which would split Bi 6p.", "The remaining notes are on the crystal's structure and ground state.", "r²SCAN can choose the wrong magnetic order, or give one to a crystal that really has none."], "caution": "The crystal's structure or ground state is in some doubt; see the notes after the results.", "values": {"filled_shells": {"Bi 6s": {"electrons_per_atom": 1.5, "centre_eV": -8.73, "lower_mark_eV": -10.0, "upper_mark_eV": -0.4}, "Bi 6p": {"electrons_per_atom": 1.2, "centre_eV": -4.74, "lower_mark_eV": -5.6, "upper_mark_eV": -2.9}, "Zr 4d": {"electrons_per_atom": 1.8, "centre_eV": -4.01, "lower_mark_eV": -5.4, "upper_mark_eV": -2.3}, "O 2p": {"electrons_per_atom": 5.1, "centre_eV": -3.05, "lower_mark_eV": -5.1, "upper_mark_eV": -1.7}}, "shares_within_0.3_eV_of_the_valence_band_top_percent": {"O 2p": 67, "Bi 6s": 23, "Zr 4d": 5, "Bi 6p": 1, "the rest": 4}, "shares_within_0.3_eV_of_the_conduction_band_bottom_percent": {"O 2p": 65, "Bi 6s": 23, "Zr 4d": 7, "the rest": 5}, "shares_of_the_highest_filled_state_percent": {"O 2p": 68, "Bi 6s": 23, "Zr 4d": 5, "the rest": 3}, "shares_of_the_lowest_empty_state_percent": {"O 2p": 65, "Bi 6s": 16, "Bi 6p": 1, "the rest": 19}, "other_spins_edge_below_the_valence_band_top_eV": 1.36, "other_spins_edge_above_the_conduction_band_bottom_eV": 3.77, "top_and_bottom_have_opposite_spins": true}, "structure": {"cell": {"a": 5.389, "c": 14.334}, "sites": [["Bi", "3a", 0, 0, 0], ["Mg", "3a", 0, 0, 0.2135], ["Mg", "3a", 0, 0, 0.7162], ["Zr", "3a", 0, 0, 0.5035], ["O", "9b", 0.029, 0.6708, 0.7804], ["O", "9b", 0.0612, 0.364, 0.2777]], "relaxed_in": "r²SCAN", "starting_structure": "a calculated one from the Alexandria database"}, "ground_state": {"method": "r²SCAN", "program": "our DFT code", "energy_above_hull_meV_per_atom": 82, "magnetic_order": "ferromagnetic", "kind_of_order_is_decided_in_this_method": false}, "notes_on_the_results": {"notes": ["The remaining notes are on the crystal's structure and ground state.", "The magnetic order is undecided, since the lowest states are too close to rank with confidence.", "The gap depends on the order: in r²SCAN and on the same k-points, another state, with opposed spins and no net moment, has a gap that is 0.19 eV wider.", "In r²SCAN, a gap as narrow as this crystal's is often half the real one, or less.", "By the formula's charges, its Bi has a partly filled s shell, so in the real crystal those ions may split into two valences, and have no moments. In our tests the lowest forms of BaBiO₃, SrBiO₃ and BiO₂ had two Bi sites and no moments."]}, "run_times": {"this_property": ["Our DFT code, r²SCAN single point with density of states (10 atoms, 7×7×7 k-mesh, 13×13×13 k-mesh for the density of states, spin-polarised): 56 s on 16 vCPUs (AMD EPYC)."]}}